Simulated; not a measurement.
{"film": "amorphous Ga–Zn oxide (Ga:Zn = 2:1)", "defect": "an oxygen vacancy", "method": "Plane-wave PAW DFT in VASP 6.6.1, with the potentials In_d, Ga_d_GW, Zn, O and H, at 450 eV, in a periodic amorphous cell of about 72 metal atoms, made self-consistent at the one k-point (¼, ¼, ¼). Each run begins with a rough one in PBEsol, which in a charged cell gives a BRMIX warning, as it starts from neutral atoms. Every run is a single point at a structure that r²SCAN relaxed in our DFT code, in a cell that a learned potential had quenched. A defect's structure is a minimum from a search about one site. It needn't be the lowest there, nor its charge the stable one. The cell has one defect for about 100 O, and a uniform background cancels any charge. Its O are matched to the perfect film's by the least movement, which also names any vacant site, and a distance from the defect is from the nearest of that site and its H. r²SCAN and LAK are meta-GGAs, and HSE06 is a screened hybrid. A quadrupole coupling, as NMR sees it, is C_Q = eQV_zz/h, where V_zz is the largest principal value in size of the electric field gradient at the nucleus, with the atoms at rest and no spin. η is that tensor's asymmetry, from 0 to 1, and near 1 the sign of C_Q means little. Q is 2.85783 for ²H, −25.58 for ¹⁷O, 772 for ¹¹⁵In, 107 for ⁷¹Ga and 122 for ⁶⁷Zn, in mb (Pyykkö, Mol. Phys. 116, 1328, 2018), the last good to 8%. The cores are frozen, so their polarisation is left out. The atoms described are any H, any hydroxyl's O, the nearest metal to any H on metal and, where electrons are trapped, the nearby metal or pair of metals whose spheres gain most s electrons in r²SCAN. Beside an H, those must also match the metals that hold the electrons in our DFT code. If that leaves no O or no metal, the most changed one is added, which is that within 4 Å whose 1s level the defect moves most, up or down. In, Ga and Zn count as bonded to O within 2.65, 2.35 and 2.5 Å, and to H within 2.45, 2.2 and 2.25, and H to O within 1.3.", "film's_making": "The film is modelled by 8 cubic, periodic and stoichiometric cells of 168 atoms, with no surface and no hydrogen of their own. A learned potential cooled each from a melt, at 10 K/ps from 1,900 to 700 K, at no pressure. r²SCAN relaxed the cells to zero pressure, though a cube keeps a shear stress of about 1 GPa, and aged them: it put a vacancy (neutral, and +2) or a proton at each O, or a hydride beside each metal atom, relaxed, undid that and relaxed again, and kept any form that was over 0.04 eV lower with no O–O or metal–metal bond. A wider search can still find lower ones. A sputtered or ALD film isn't made so, and its structure may differ.", "known_errors": "Against PySCF's r²SCAN with all electrons in 11 small molecules, the gradients at In, Ga and Zn were on average 10 to 12% too small with the usual potentials, and 2 to 4% with semicore ones, which free the next s and p shells. With either they were about 4% too small at O, and 3% too large at H. In four cells of amorphous InGaZnO₄, semicore potentials raised In's by 10%, Ga's by 9% and Zn's by 4%. No value here is corrected for that. In five defects' cells with the usual potentials, a cutoff of 600 eV or four k-points moved an element's in r²SCAN by under 1% on average. No larger cell was tried, and no second code has repeated a film.", "lab_check": "Against seven measured couplings of Zn, Ga and O in crystalline oxides and hydroxides, r²SCAN's median miss was 20%, which misses our bar of 15%, LAK's 20% and HSE06's 18%. r²SCAN's were 20 to 26% too small at three Ga, 43% at the one Zn, and up to 17% too large at three O. With semicore potentials, which we tried afterwards, its median miss was 18%. We found none at In or H, or in a film.", "series": "Quadrupole couplings: oxygen vacancies in amorphous Ga–Zn oxide (Ga:Zn = 2:1)", "cell": {"name": "cell 3, site 167", "atoms_with_no_defect": "Ga48 Zn24 O96", "side_Å": 12.69, "film's_density_g/cm³": 5.08}, "charge": "0", "metals_about_the_vacant_site_in_the_perfect_film": "Ga3", "atoms_within_4_Å_of_the_defect_or_described_below,_by_their_numbers_in_this_cell,_xyz_in_Å": "the vacant site: 0.00 0.00 0.00; Ga 14: -0.93 1.04 -0.36; Ga 1: 0.33 -0.29 1.52; Ga 26: 0.92 -0.98 -1.42; O 99: 0.85 -2.56 -0.42; O 162: -1.87 0.56 -1.94; O 120: -0.04 2.41 -1.33; O 74: 0.28 1.40 2.42; O 116: 2.04 -0.93 1.89; O 150: -0.77 -1.43 2.44; O 133: 2.81 -0.59 -0.87; O 97: 1.05 0.24 -2.86; O 127: -2.16 2.09 0.59; O 155: -0.37 -1.92 -2.56; Zn 68: -0.44 1.52 -3.03; Ga 45: 1.10 2.89 1.71; O 126: -3.53 -0.15 0.37; Zn 62: 3.47 0.73 0.35; O 102: 2.56 2.58 0.61; Zn 61: -0.77 -3.44 -1.47; Ga 18: -3.58 0.24 -1.44", "nuclei": [{"nucleus": "¹⁷O of atom 127", "is": "the most changed O within 4 Å", "neighbours_(and_how_many_O_each_metal_has)": "Ga at 1.87 Å (3 O), Ga at 1.88 Å (5 O), Ga at 1.98 Å (5 O)", "from_the_defect_Å": 3.06, "in_the_perfect_film": "Ga at 1.82 Å (4 O), Ga at 1.84 Å (4 O), Ga at 1.99 Å (5 O)", "moved_from_there_Å": 0.16, "in_the_perfect_film_in_r²SCAN": {"C_Q_MHz": 5.49, "η": 0.62}, "C_Q_MHz": {"r²SCAN": 4.9, "LAK": 4.57, "HSE06": 5.09}, "η": {"r²SCAN": 0.56, "LAK": 0.59, "HSE06": 0.56}}, {"nucleus": "⁷¹Ga of atom 14", "is": "a metal with a share of the trapped electrons", "neighbours": "O at 1.87, 1.89 and 1.90 Å; nearest metal Ga at 2.63 Å", "from_the_defect_Å": 1.45, "in_the_perfect_film": "O at 1.82, 1.84, 1.86 and 1.86 Å; nearest metal Zn at 2.72 Å", "moved_from_there_Å": 0.4, "s_electrons_gained_in_r²SCAN": 0.07, "in_the_perfect_film_in_r²SCAN": {"C_Q_MHz": 10.1, "η": 0.46}, "C_Q_MHz": {"r²SCAN": -13.4, "LAK": -14.6, "HSE06": -14.0}, "η": {"r²SCAN": 0.93, "LAK": 0.86, "HSE06": 0.9}}, {"nucleus": "⁷¹Ga of atom 1", "is": "a metal with a share of the trapped electrons", "neighbours": "O at 1.83, 1.86 and 1.91 Å; nearest metal Ga at 2.63 Å", "from_the_defect_Å": 1.59, "in_the_perfect_film": "O at 1.82, 1.83, 1.85 and 1.86 Å; nearest metal Zn at 2.93 Å", "moved_from_there_Å": 0.29, "s_electrons_gained_in_r²SCAN": 0.05, "in_the_perfect_film_in_r²SCAN": {"C_Q_MHz": 10.9, "η": 0.52}, "C_Q_MHz": {"r²SCAN": 14.4, "LAK": 14.7, "HSE06": 14.8}, "η": {"r²SCAN": 0.33, "LAK": 0.33, "HSE06": 0.35}}], "other_atoms_within_4_Å": {"columns": "the atom (and its neighbours), its distance from the defect in Å, C_Q in MHz in the perfect film in r²SCAN, the same here in r²SCAN, LAK and HSE06, and η here in r²SCAN", "rows": ["Ga 26 (4 O, was 5 O) 1.96 -17.4 37.3 37.4 38.6 0.69", "O 99 (Ga2Zn) 2.74 5.14 4.88 4.57 5.08 0.64", "O 162 (Ga2Zn) 2.75 5.85 5.55 5.16 5.72 0.47", "O 120 (Ga2Zn) 2.75 4.87 4.87 4.53 4.99 0.54", "O 74 (Ga2Zn) 2.81 5.68 5.91 5.58 6.06 0.40", "O 116 (Ga2) 2.93 -5.60 -6.11 -5.82 -6.30 0.42", "O 150 (GaZn2) 2.93 4.82 4.78 4.44 4.98 0.57", "O 133 (Ga2Zn) 3.00 5.72 6.05 5.73 6.21 0.12", "O 97 (Ga2Zn) 3.05 5.14 5.41 5.11 5.56 0.25", "O 155 (Ga2Zn) 3.22 -5.00 -4.81 -4.54 -4.97 0.89", "Zn 68 (4 O) 3.42 24.9 -19.5 -19.7 -20.4 0.94", "Ga 45 (4 O) 3.54 8.0 -8.0 -7.9 -8.2 0.96", "O 126 (Ga3) 3.56 3.56 3.73 3.39 3.94 0.14", "Zn 62 (4 O) 3.57 -24.7 -25.8 -26.2 -26.9 0.66", "O 102 (Ga2Zn2) 3.69 -4.22 -4.13 -3.88 -4.32 0.61", "Zn 61 (4 O) 3.82 -30.0 -32.2 -32.3 -33.7 0.47", "Ga 18 (4 O) 3.87 20.9 19.7 19.7 20.4 0.36"]}, "run_times": ["r²SCAN ground state, with core levels and field gradients, in VASP, 2 runs (167 to 168 atoms): 362 to 660 s each on 16 vCPUs (AMD EPYC, Intel Xeon).", "LAK ground state, with core levels and field gradients, in VASP (167 atoms): 583 s on 16 vCPUs (AMD EPYC).", "HSE06 ground state, with core levels and field gradients, in VASP (167 atoms): 3,839 s on 16 vCPUs (AMD EPYC)."]}